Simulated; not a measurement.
{"formula": "SrSnO3", "space_group": "R-3c", "property": "elastic stiffness", "method": {"name": "r²SCAN, from the stresses under small strains with the atoms relaxed, at 0 K", "program": "dft", "known_error": "In our tests of r²SCAN on semiconductors and insulators without moments, the bulk modulus was typically 6% from the measured one (167 crystals), and the shear modulus 4%, mostly too high (57)."}, "notes": ["The values leave out spin–orbit coupling.", "The remaining notes are on the crystal's structure and ground state.", "The gap in r²SCAN is typically 20 to 30% too narrow, by our tests."], "caution": "Some of these results are doubtful; see the notes after them.", "structure": {"cell": {"a": 5.75, "c": 13.9}, "sites": [["Sr", "6a", 0, 0, 0.25], ["Sn", "6b", 0, 0, 0], ["O", "18e", 0.4389, 0, 0.25]], "relaxed_in": "r²SCAN", "starting_structure": "a calculated one from the Open Quantum Materials Database"}, "values": {"bulk_modulus_GPa": null, "shear_modulus_GPa": null, "young_modulus_GPa": null, "poisson_ratio": null, "elastically_stable": null, "elastic_constants_GPa": null, "density_g_per_cm3": 6.37}, "measured": ["Measured on SrSnO3 (perovskite, Pnma): density 6.434 g/cm³ (from unit-cell volume).", "Measured on SrSnO3 (orthorhombic, Pnma): density 6.56 g/cm³ (powder, X-ray density)."], "ground_state": {"method": "r²SCAN", "program": "dft", "energy_above_hull_meV_per_atom": 0, "magnetic_order": "none"}, "notes_on_the_results": {"notes": ["A strain of about 1% moves atoms by up to 0.22 Å, too far for the stresses to be taken as linear in it, so there are no reliable elastic constants. The crystal is very soft along that motion, or unstable. Atoms of the site O move furthest, one of them roughly along [21−1], under the strain ε₃ = +1%, ε₄ = +0.8%, ε₅ = −1.3% (x along a and y in the plane of a and b).", "A linear fit to the stresses all the same gives, in GPa, C₁₁ = 255, C₁₂ = 182, C₁₃ = 99.3, C₃₃ = 237, C₄₄ = 54.3, C₁₄ = 42.5 (atoms relaxed under strains of about 1%, x along a and y in the plane of a and b). Hill's mean of those gives a bulk modulus of 166 GPa and a shear modulus of 29.2 GPa. These numbers may be far off, and don't count as results."]}, "run_times": {"this_property": ["r²SCAN relaxation in a fixed cell for the elastic constants, 4 runs (10 atoms, 5×5×5 k-mesh): from 9 s (5 steps) to 17 s (7 steps) on 16 vCPUs (AMD EPYC), summing to 49 s."]}}